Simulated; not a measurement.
{"formula": "Pb2NbO2(SeO3)2Cl", "space_group": "P2_1", "property": "the gap and the moments in a hybrid functional", "method": {"name": "a hybrid functional, starting from the crystal as relaxed in r²SCAN", "program": "dft", "settings": {"hybrid": "r2SCAN0"}, "run_in": "r²SCAN0", "as_run": ["The DFT code calculated the crystal as relaxed in r²SCAN, with no atom moved, in r²SCAN0, which has 25% exact exchange at every range, with the rest of exchange and correlation from r²SCAN."], "in_general": "Bands and any moments are made self-consistent in the hybrid from the ground state's magnetic order, with atoms held and without spin–orbit coupling. The less a crystal screens, the more exact exchange it needs. In our tests against 125 nonmagnetic solids' measured gaps, HSE06 was mostly nearer where PBE0 gave under 5 eV, which averaged 0.5 too wide. PBE0 was nearer above. Beyond 6.5 eV both fell short. The DFT code gives the levels and the moments, and our own scripts find the band edges among them.", "caveats": ["Spin–orbit coupling, which is left out, may narrow this gap. In our tests on 186 insulators with lead, pooled over methods from PBE and r²SCAN to hybrids and G₀W₀, it took 0.3 eV off the gap in the median, and up to 1.4."]}, "notes": ["The DFT code calculated the crystal as relaxed in r²SCAN, with no atom moved, in r²SCAN0, which has 25% exact exchange at every range, with the rest of exchange and correlation from r²SCAN."], "structure": {"cell": {"a": 8.656, "b": 5.429, "c": 10.803, "beta": 112.31}, "sites": [["Pb", "2a", 0.1837, 0, 0.202], ["Pb", "2a", 0.3122, 0.4523, 0.5213], ["Nb", "2a", 0.342, 0.4465, 0.9302], ["Se", "2a", 0.1142, 0.9479, 0.7932], ["Se", "2a", 0.483, 0.4443, 0.2715], ["Cl", "2a", 0.1421, 0.9306, 0.4523], ["O", "2a", 0.0918, 0.3998, 0.2654], ["O", "2a", 0.1262, 0.2184, 0.8807], ["O", "2a", 0.1759, 0.7344, 0.923], ["O", "2a", 0.3185, 0.3815, 0.1267], ["O", "2a", 0.3289, 0.505, 0.7648], ["O", "2a", 0.421, 0.6967, 0.3339], ["O", "2a", 0.4383, 0.2198, 0.3672], ["O", "2a", 0.4695, 0.1415, 0.9637]], "relaxed_in": "r²SCAN", "starting_structure": "a measured one from the Crystallography Open Database"}, "values": {"band_gap_by_r²SCAN0_in_eV": 4.59}, "notes_on_the_results": {"notes": ["Band gap (r²SCAN0): 4.59 eV, indirect, from a point near k = (0, 0.38, 0.5) to Γ. The least direct gap is 4.76 eV, at the zone-boundary point k = (0, 0, 0.5). Spin–orbit coupling, which is left out, may narrow this gap. In our tests on 186 insulators with lead, pooled over methods from PBE and r²SCAN to hybrids and G₀W₀, it took 0.3 eV off the gap in the median, and up to 1.4. r²SCAN's own gap is 2.77 eV, and its least direct gap is 2.87 eV. Here k is in the reciprocal axes of the conventional cell."]}, "run_times": {"this_calculation": ["r²SCAN0 single point with band energies (28 atoms, 30 k-points, bands at 7 k-points): 63 s on 32 vCPUs (AMD EPYC)."]}}